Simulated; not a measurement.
{"formula": "NdP3O9", "space_group": "C222_1", "property": "Bader charges", "method": {"name": "r²SCAN, with Bader's analysis of the density", "program": "our DFT code", "known_error": "In our tests on ten compounds of lanthanides with 4f in the core, our DFT code's charge on the lanthanide was 0.03 to 0.08 e higher than VASP's, and no other element's differed by more."}, "notes": ["Sites are numbered by element in the order of the structure's list, and are given only where an element's atoms differ by 0.05 e or more.", "A Bader charge is not an oxidation state: in a salt it's usually smaller, and in an alloy it also counts how the atoms share the space.", "Our own script averages the atoms' charges, and gives any maximum of the density on a bond between two like atoms of a non-metal or metalloid to those atoms.", "The remaining notes are on the crystal's structure and ground state.", "Nd is calculated as trivalent, with its 4f electrons held in the core, so their moment and levels are left out. Its PAW file is pslibrary's, regenerated with an added f projector that was set by agreement with VASP.", "The gap in r²SCAN is usually too narrow, but the 4f levels that are left out, above all Pr's and Tb's, can really lie inside a wide gap, and make the real one narrower still."], "caution": "The crystal's structure or ground state is in some doubt; see the notes after the results.", "values": {"mean_charges_e": {"Nd": 2.42, "P": 3.89, "O": -1.57}, "charges_of_unlike_sites_e": {"O1": -1.62, "O2": -1.55, "O3": -1.61, "O4": -1.55, "O5": -1.54}, "mean_basin_volumes_Å3": {"Nd": 16.2, "P": 2.8, "O": 16.3}}, "structure": {"cell": {"a": 8.556, "b": 11.214, "c": 7.319}, "sites": [["Nd", "4a", 0.1235, 0, 0], ["P", "4a", 0.7485, 0, 0], ["P", "8c", 0.01, 0.3254, 0.4535], ["O", "4b", 0, 0.3763, 0.25], ["O", "8c", 0.0202, 0.1957, 0.0404], ["O", "8c", 0.1384, 0.3911, 0.9564], ["O", "8c", 0.1531, 0.02, 0.6677], ["O", "8c", 0.1546, 0.3732, 0.5374]], "relaxed_in": "r²SCAN", "starting_structure": "a measured one from the Crystallography Open Database"}, "ground_state": {"method": "r²SCAN", "program": "our DFT code", "energy_above_hull_meV_per_atom": 0, "magnetic_order_without_4f_moments": "none"}, "notes_on_the_results": {"notes": ["The basins leave out 2% of the cell, where the density is under 0.001 electrons per bohr³.", "The remaining notes are on the crystal's structure and ground state.", "Learned potentials relaxed some other structures of this formula and put them higher, and DFT didn't calculate them, so one may still be lower."]}, "run_times": {"this_property": ["Our DFT code, r²SCAN single point with Bader charges (26 atoms, 128 k-points): 27 s on 16 vCPUs (AMD EPYC)."]}}